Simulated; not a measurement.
{"formula": "Sr2ZnSbAs", "space_group": "Cmc2_1", "property": "dielectric response", "method": {"name": "r²SCAN perturbation theory for the field, and r²SCAN+rVV10 finite displacements for the vibrations, at 0 K", "program": "dft", "known_error": "In our tests against measurements, in r²SCAN, electronic permittivities of main-group and closed-shell compounds were typically 4% too high (65 crystals), and static ones under 20 were 4% off (85, mostly measured at room temperature)."}, "notes": ["In our tests on crystals that have gaps under 1.5 eV and no Pb or Bi, the electronic permittivity was up to 40% off.", "The indices and the reflectance, at normal incidence, hold well below the gap and above the vibrations, and the polarisability is by Clausius and Mossotti's relation. A single permittivity is a mean over directions, and the single index and the reflectance follow from the mean electronic permittivity. The principal indices are listed lowest first, and the birefringence is their spread.", "Tensors have x along a and y in the plane of a and b, and a Born tensor is that of the atom at its site's listed position, with a row for each direction of the field. An element's sites are numbered in the structure's order.", "The listed frequencies are harmonic, at Γ and transverse, with each degenerate set given once. Stability away from Γ wasn't calculated.", "The static permittivity is for a cell that keeps its shape, so it leaves out any part from a piezoelectric strain.", "The values leave out spin–orbit coupling."], "caution": "Some of these results are doubtful; see the notes after them.", "values": {"static_permittivity": 16.2, "electronic_permittivity": 9.07, "ionic_permittivity": 7.12, "refractive_index": 3.01, "principal_refractive_indices": [2.882, 2.945, 3.197], "birefringence": 0.314, "reflectance_below_the_gap": 0.251, "electronic_polarisability_Å3_per_formula_unit": 25.8, "static_permittivity_tensor": [[15.9, 0, 0], [0, 15.0, 0], [0, 0, 17.6]], "electronic_permittivity_tensor": [[10.2, 0, 0], [0, 8.31, 0], [0, 0, 8.67]], "born_charges_e": [{"site": "Sr1", "mean": 2.26, "tensor": [[2.27, 0, 0], [0, 2.36, 0.28], [0, 0.09, 2.15]]}, {"site": "Sr2", "mean": 2.4, "tensor": [[2.21, 0, 0], [0, 2.72, -0.23], [0, -0.71, 2.28]]}, {"site": "Zn", "mean": 1.45, "tensor": [[2.26, 0, 0], [0, 0.56, -0.68], [0, -0.48, 1.53]]}, {"site": "Sb", "mean": -2.85, "tensor": [[-3.3, 0, 0], [0, -2.69, -0.27], [0, -0.11, -2.56]]}, {"site": "As", "mean": -3.26, "tensor": [[-3.43, 0, 0], [0, -2.95, 0.57], [0, 0.3, -3.39]]}], "infrared_active_frequencies_cm-1": [50, 53, 74, 80, 81, 85, 96, 99, 101, 108, 110, 121, 131, 142, 144, 150, 153, 154, 179, 188, 227, 227], "permittivity_that_each_adds": [0.56, 0.25, 0.41, 0.3, 0.02, 0.01, 0.67, 0.11, 0.11, 0.24, 0.18, 0.14, 1.09, 0.46, 0.14, 0.02, 0.19, 1.35, 0.03, 0.43, 0.33, 0.09], "other_optical_frequencies_cm-1": [65, 82, 95, 144, 190], "highest_polar_longitudinal_frequency_cm-1": 242}, "structure": {"cell": {"a": 4.412, "b": 18.491, "c": 7.268}, "sites": [["Sr", "4a", 0, 0.0122, 0], ["Sr", "4a", 0, 0.1946, 0.2496], ["Zn", "4a", 0, 0.3747, 0.0809], ["Sb", "4a", 0, 0.1657, 0.7494], ["As", "4a", 0, 0.428, 0.7753]], "relaxed_in": "r²SCAN+rVV10", "starting_structure": "a calculated one, made by putting other elements into a structure from the Materials Project or the Crystallography Open Database and relaxing it with the learned potential PET-OMat"}, "ground_state": {"method": "r²SCAN+rVV10", "program": "dft", "energy_above_hull_meV_per_atom": 2, "magnetic_order": "none"}, "notes_on_the_results": {"notes": ["The least direct gap is only 1.08 eV in r²SCAN+rVV10, whose gaps are usually too narrow, so the electronic permittivity and the figures that grow with it may be too large. In our tests r²SCAN's ε∞ was 7% above measurement in GaAs, but 29% in Cu₂O, whose band edge has d states.", "Of the 7.12 that the ions add to the mean permittivity, 1.35 comes from the vibration at 154 cm⁻¹ (kinetic energy 66% As and 33% Sr), 1.09 from that at 131 cm⁻¹ (58% Sr and 36% As) and 0.67 from that at 96 cm⁻¹ (48% Sr, 35% Sb and 11% As). The lowest vibration that adds 0.1 or more is at 50 cm⁻¹ (60% Sr and 28% Zn), and adds 0.56. The polar vibrations' mean frequency, weighted by what each adds and taken over inverse squares, is 97 cm⁻¹.", "The lowest optical vibration's kinetic energy is 60% Sr and 28% Zn, and the highest one's 57% Zn and 41% As.", "The remaining notes are on the crystal's structure and ground state.", "In r²SCAN+rVV10, a gap as narrow as this crystal's is often half the real one, or less."]}, "run_times": {"this_property": ["r²SCAN+rVV10 finite-difference Γ-point phonons with their ground state (10 atoms, 120 k-points): 81 s on 16 vCPUs (AMD EPYC).", "r²SCAN DFPT permittivity and Born charges with their ground state (10 atoms, 120 k-points, 630-point k-mesh for the density and further k-points of its own for the field's response): 1.9 min on 16 vCPUs (AMD EPYC).", "Together these used 52 vCPU-minutes."]}}